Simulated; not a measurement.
{"material": "Y₅Ge₃ on 6H-SiC(000-1)", "family": "contacts to silicon carbide", "design": {"semiconductor": "6H-SiC", "face": "(000-1)", "contact": "Y5Ge3"}, "name": "Y₅Ge₃ on 6H-SiC(000-1)", "semiconductor": "6H-SiC", "semiconductor_face": "(000-1)", "contact": "Y5Ge3", "contact_structure": "Mn₅Si₃ type", "contact_space_group": "P6_3/mcm", "spin": "none, so any magnetic order is left out", "terminating_element": null, "segregated_element": null, "method": "Periodic cells of alternating semiconductor and contact, each with two interfaces and its own orientation of the contact, which takes the strain. The learned potential PET-MAD chose each cell's endings and arrangement. Our DFT code then relaxed all but the semiconductor's middle in r²SCAN (PAW, 480 eV). A barrier joins r²SCAN's Fermi level to the bulk's HSE06 band edges through the electrostatic potential in that middle, with spin–orbit coupling in the valence edge. It is the named face's, and the interface energy is the mean of that face's and the opposite one's. The interface energy is against the bulk semiconductor and the strained contact, whose strain energy is the learned potential's, at the chemical potentials given, which are in the middle of any range that is left free, and against the pure element for any added atoms. That with no reservoir has each cell at the potentials that favour it least, of those that the two crystals allow. A relaxation has settled once its forces are under 0.12 eV/Å and the next step promises under 0.03 eV, or once they are under 0.35 eV/Å and two steps have gained under 0.03 eV.", "check_against_measurements": {"summary": "This method failed its comparison with measurements on such contacts. Against 8 published barriers of cleanly laid or reacted contacts on bare 6H-SiC, it was 0.39 eV off (root mean square), and 0.18 eV too high on average. Seven more, on oxygen-covered 3C-SiC, were 0.71 eV too low. Over all 15, the difference between two contacts was 0.51 eV off, which is worse than the 0.41 eV of predicting none, and had the right sign in only 12 of 23 pairs that differ by 0.2 eV or more. Most compounds, and interface energies, are unchecked. The calculated gaps are 0.11 to 0.14 eV under the measured ones in Hara's thesis (Kyoto University). So these values are this method's, and aren't known to be a real contact's.", "properties": {}}, "notes": ["with one cell, the barrier is that of the arrangement found, and another search could give a different one", "on this polar face the barrier is rough, as the potential's slope in the semiconductor's middle is followed in a straight line to the face", "every interface is clean and at 0 K; the search lets the outer 3 to 4 Å of each crystal mix, which for a reactive metal can take up most or all of the contact, as that may be only 11 Å thick", "the search is short and can miss the lowest arrangement, and the barriers have no image lowering or band bending", "the k-mesh is shifted to leave out the zone's centre, so states at a band's very edge aren't sampled; a negative barrier means that the Fermi level lies in the band, and its size is rough", "VASP supplied the band edges' small steps from the k-mesh to the true extrema, and the spin–orbit shift", "the search could add or remove outer atoms, so the element that meets the contact needn't be the one that usually ends this face"], "electron_barrier_eV": 1.78, "hole_barrier_eV": 1.13, "hse06_band_gap_eV": 2.91, "interface_energy_J_per_m2": 1.39, "interface_energy_with_no_reservoir_J_per_m2": 1.8, "values_are": "means over the cells", "cells_without_a_result": 0, "barrier_standard_error_eV": 0.27, "barrier_standard_error_is": "from the 0.27 eV by which such a contact's cells usually scatter", "chemical_potentials_against_the_elements_eV": {"Si": -0.36, "C": -0.36, "Y": -0.76, "Ge": -1.27}, "cells": [{"contact_face": "(0001)", "contact_strains_percent": [-4.2, -4.2], "area_angstrom2": 57.4, "formula": "C63Ge9Si65Y18", "electron_barrier_eV": 1.78, "hole_barrier_eV": 1.13, "interface_energy_J_per_m2": 1.39, "rough_electron_barrier_at_the_opposite_face_eV": 0.98, "k_mesh": [4, 4, 1], "largest_force_eV_per_angstrom": 0.072, "relaxation_settled": true, "thickest_mixed_layer_angstrom": 0.3, "contact_atoms": 27, "contact_atoms_over_3.6_angstrom_from_the_semiconductors": 15, "structure_from_the_learned_potential": {"lattice_angstrom": [[6.153, 5.329, 0.0], [-7.692, 2.664, 0.0], [-0.988, 1.759, 35.85]], "species": ["Y", "Y", "Ge", "Ge", "Ge", "Y", "Y", "Y", "Si", "Y", "Si", "Si", "Si", "Si", "Si", "Si", "Si", "Si", "C", "C", "C", "C", "C", "C", "C", "Si", "Si", "Si", "Si", "Si", "Si", "Si", "C", "C", "C", "C", "C", "C", "C", "Si", "Si", "Si", "Si", "Si", "Si", "Si", "C", "C", "C", "C", "C", "C", "C", "Si", "Si", "Si", "Si", "Si", "Si", "Si", "C", "C", "C", "C", "C", "C", "C", "Si", "Si", "Si", "Si", "Si", "Si", "Si", "C", "C", "C", "C", "C", "C", "C", "Si", "Si", "Si", "Si", "Si", "Si", "Si", "C", "C", "C", "C", "C", "C", "C", "Si", "Si", "Si", "Si", "Si", "Si", "Si", "C", "C", "C", "C", "C", "C", "C", "Si", "Si", "Si", "Si", "Si", "Si", "Si", "C", "C", "C", "C", "C", "C", "C", "Si", "Si", "Si", "Si", "Si", "Si", "Si", "C", "C", "C", "C", "C", "C", "C", "Y", "Y", "Y", "Y", "Ge", "Ge", "Ge", "Y", "Y", "Y", "Ge", "Y", "Y", "Ge", "Ge", "Y", "Y", "Y"], "cartesian_positions_angstrom": [[1.141, 5.33, -15.499], [-3.859, 3.247, -15.238], [1.717, 2.524, -15.137], [-1.706, 5.075, -15.028], [3.861, 6.202, -14.573], [-1.086, 7.887, -14.604], [3.628, 3.652, -13.036], [-0.298, 3.074, -12.954], [-5.481, 3.904, -12.755], [1.666, 6.504, -12.556], [-1.169, 5.844, -12.509], [1.557, 4.423, -10.494], [-4.67, 4.39, -10.415], [-2.991, 1.815, -10.366], [-0.019, 1.726, -10.4], [-1.55, 4.516, -10.367], [4.635, 4.452, -10.366], [-0.05, 7.108, -10.324], [-0.011, 3.563, -9.852], [3.073, 3.52, -9.826], [1.546, 6.225, -9.826], [-3.081, 3.596, -9.78], [-1.529, 0.875, -9.694], [-6.182, 3.545, -9.719], [-1.556, 6.239, -9.668], [1.544, 6.22, -7.904], [-0.002, 3.554, -7.905], [3.076, 3.547, -7.895], [-3.078, 3.568, -7.874], [-1.531, 0.885, -7.833], [-6.158, 3.55, -7.844], [-1.541, 6.222, -7.807], [1.533, 2.672, -7.273], [3.069, 5.322, -7.269], [-1.539, 2.676, -7.264], [0.012, 5.325, -7.264], [-4.607, 2.661, -7.263], [-3.089, 5.332, -7.239], [0.003, 0.003, -7.215], [-4.61, 2.662, -5.354], [-3.082, 5.33, -5.343], [-1.536, 2.671, -5.354], [0.008, 5.325, -5.355], [0.003, 0.003, -5.331], [1.538, 2.67, -5.358], [3.073, 5.326, -5.357], [-6.147, 3.556, -4.724], [3.073, 3.554, -4.723], [-3.076, 3.553, -4.724], [-1.535, 6.213, -4.723], [-1.542, 0.89, -4.726], [0.002, 3.553, -4.725], [1.539, 6.217, -4.726], [-6.153, 3.553, -2.831], [3.077, 3.553, -2.831], [-3.077, 3.553, -2.831], [-1.538, 6.217, -2.831], [-1.538, 0.888, -2.831], [0.0, 3.553, -2.831], [1.538, 6.217, -2.831], [0.0, 1.776, -2.204], [1.538, 4.441, -2.204], [-4.615, 4.441, -2.204], [4.615, 4.441, -2.204], [-3.077, 1.776, -2.204], [-1.538, 4.441, -2.204], [0.0, 7.105, -2.204], [0.0, 1.776, -0.317], [1.538, 4.441, -0.317], [-4.615, 4.441, -0.317], [4.615, 4.441, -0.317], [-3.077, 1.776, -0.317], [-1.538, 4.441, -0.317], [0.0, 7.105, -0.317], [-4.615, 2.664, 0.307], [-3.077, 5.329, 0.307], [-1.538, 2.664, 0.307], [0.0, 5.329, 0.307], [0.0, 0.0, 0.307], [1.538, 2.664, 0.307], [3.077, 5.329, 0.307], [-4.615, 2.664, 2.2], [-3.077, 5.329, 2.2], [-1.538, 2.664, 2.2], [0.0, 5.329, 2.2], [0.0, 0.0, 2.2], [1.538, 2.664, 2.2], [3.077, 5.329, 2.2], [0.0, 1.776, 2.831], [1.538, 4.441, 2.831], [-4.615, 4.441, 2.831], [4.615, 4.441, 2.831], [-3.077, 1.776, 2.831], [-1.538, 4.441, 2.831], [0.0, 7.105, 2.831], [0.003, 1.774, 4.723], [1.538, 4.44, 4.72], [-4.619, 4.435, 4.721], [4.615, 4.436, 4.721], [-3.072, 1.777, 4.722], [-1.538, 4.44, 4.728], [-0.004, 7.106, 4.722], [-6.156, 3.548, 5.358], [3.075, 3.544, 5.341], [-3.082, 3.555, 5.349], [-1.54, 6.218, 5.356], [-1.532, 0.881, 5.344], [0.004, 3.55, 5.349], [1.537, 6.223, 5.334], [1.527, 6.228, 7.217], [3.072, 3.53, 7.228], [-1.527, 0.878, 7.232], [-3.087, 3.561, 7.244], [0.006, 3.545, 7.245], [-1.533, 6.222, 7.255], [-6.153, 3.544, 7.26], [3.062, 5.318, 7.787], [-1.553, 2.659, 7.814], [0.008, 5.329, 7.84], [-3.072, 5.342, 7.873], [-4.618, 2.662, 7.88], [1.546, 2.647, 7.88], [-7.681, 2.66, 7.904], [3.043, 5.297, 9.639], [-1.564, 2.614, 9.696], [0.042, 5.298, 9.742], [-3.064, 5.38, 9.796], [-4.577, 2.678, 9.804], [1.498, 2.661, 9.811], [-0.022, 0.008, 9.849], [-0.045, 3.521, 10.311], [-1.593, 0.872, 10.335], [-3.074, 3.596, 10.398], [1.555, 6.212, 10.418], [3.059, 3.589, 10.433], [-1.475, 6.183, 10.466], [-6.12, 3.546, 10.539], [-1.464, 4.082, 12.084], [3.256, 5.745, 12.26], [-0.028, 7.074, 12.239], [-4.791, 4.92, 12.445], [0.844, 4.02, 13.87], [-2.555, 6.881, 13.899], [-3.305, 2.644, 14.069], [-0.402, 1.584, 14.654], [2.783, 5.035, 15.635], [-1.552, 4.84, 15.585], [-1.852, 2.1, 17.217], [-4.633, 3.035, 16.616], [-1.81, 7.694, 17.672], [-3.973, 5.728, 17.628], [0.385, 5.826, 17.62], [0.868, 2.926, 17.784], [2.958, 5.703, 19.171], [-1.934, 4.301, 19.2]]}, "structure_relaxed_in_r2scan": {"lattice_angstrom": [[6.153, 5.329, 0.0], [-7.692, 2.664, 0.0], [-0.477, 2.133, 35.87]], "species": ["Y", "Y", "Ge", "Ge", "Ge", "Y", "Y", "Y", "Si", "Y", "Si", "Si", "Si", "Si", "Si", "Si", "Si", "Si", "C", "C", "C", "C", "C", "C", "C", "Si", "Si", "Si", "Si", "Si", "Si", "Si", "C", "C", "C", "C", "C", "C", "C", "Si", "Si", "Si", "Si", "Si", "Si", "Si", "C", "C", "C", "C", "C", "C", "C", "Si", "Si", "Si", "Si", "Si", "Si", "Si", "C", "C", "C", "C", "C", "C", "C", "Si", "Si", "Si", "Si", "Si", "Si", "Si", "C", "C", "C", "C", "C", "C", "C", "Si", "Si", "Si", "Si", "Si", "Si", "Si", "C", "C", "C", "C", "C", "C", "C", "Si", "Si", "Si", "Si", "Si", "Si", "Si", "C", "C", "C", "C", "C", "C", "C", "Si", "Si", "Si", "Si", "Si", "Si", "Si", "C", "C", "C", "C", "C", "C", "C", "Si", "Si", "Si", "Si", "Si", "Si", "Si", "C", "C", "C", "C", "C", "C", "C", "Y", "Y", "Y", "Y", "Ge", "Ge", "Ge", "Y", "Y", "Y", "Ge", "Y", "Y", "Ge", "Ge", "Y", "Y", "Y"], "cartesian_positions_angstrom": [[0.579, 4.807, -15.323], [-4.44, 2.754, -15.301], [1.19, 2.051, -14.979], [-2.286, 4.544, -14.954], [3.329, 5.682, -14.682], [-1.556, 7.38, -14.577], [3.401, 3.246, -12.837], [-1.108, 2.264, -13.034], [-5.932, 3.504, -12.659], [1.526, 6.299, -12.493], [-1.185, 5.167, -12.783], [1.586, 4.41, -10.445], [-4.635, 4.395, -10.318], [-2.929, 1.83, -10.455], [0.041, 1.794, -10.379], [-1.501, 4.51, -10.432], [4.657, 4.503, -10.456], [-0.012, 7.191, -10.336], [0.026, 3.594, -9.774], [3.126, 3.536, -9.808], [1.586, 6.258, -9.853], [-3.032, 3.596, -9.781], [-1.48, 0.896, -9.712], [-6.152, 3.588, -9.653], [-1.52, 6.267, -9.76], [1.564, 6.24, -7.924], [0.022, 3.58, -7.879], [3.11, 3.557, -7.884], [-3.047, 3.576, -7.875], [-1.506, 0.901, -7.852], [-6.141, 3.574, -7.803], [-1.52, 6.246, -7.865], [1.561, 2.696, -7.24], [3.092, 5.34, -7.277], [-1.514, 2.685, -7.249], [0.026, 5.357, -7.266], [-4.584, 2.678, -7.254], [-3.051, 5.346, -7.246], [0.018, 0.012, -7.213], [-4.595, 2.67, -5.353], [-3.063, 5.34, -5.349], [-1.525, 2.678, -5.352], [0.016, 5.344, -5.361], [0.01, 0.006, -5.334], [1.552, 2.683, -5.345], [3.084, 5.338, -5.363], [-6.139, 3.563, -4.724], [3.09, 3.565, -4.722], [-3.065, 3.562, -4.722], [-1.526, 6.222, -4.719], [-1.532, 0.898, -4.724], [0.011, 3.566, -4.723], [1.551, 6.225, -4.725], [-6.153, 3.553, -2.831], [3.077, 3.553, -2.831], [-3.077, 3.553, -2.831], [-1.538, 6.217, -2.831], [-1.538, 0.888, -2.831], [0.0, 3.553, -2.831], [1.538, 6.217, -2.831], [0.0, 1.776, -2.204], [1.538, 4.441, -2.204], [-4.615, 4.441, -2.204], [4.615, 4.441, -2.204], [-3.077, 1.776, -2.204], [-1.538, 4.441, -2.204], [0.0, 7.105, -2.204], [0.0, 1.776, -0.317], [1.538, 4.441, -0.317], [-4.615, 4.441, -0.317], [4.615, 4.441, -0.317], [-3.077, 1.776, -0.317], [-1.538, 4.441, -0.317], [0.0, 7.105, -0.317], [-4.615, 2.664, 0.307], [-3.077, 5.329, 0.307], [-1.538, 2.664, 0.307], [0.0, 5.329, 0.307], [0.0, 0.0, 0.307], [1.538, 2.664, 0.307], [3.077, 5.329, 0.307], [-4.615, 2.664, 2.2], [-3.077, 5.329, 2.2], [-1.538, 2.664, 2.2], [0.0, 5.329, 2.2], [0.0, 0.0, 2.2], [1.538, 2.664, 2.2], [3.077, 5.329, 2.2], [0.0, 1.776, 2.831], [1.538, 4.441, 2.831], [-4.615, 4.441, 2.831], [4.615, 4.441, 2.831], [-3.077, 1.776, 2.831], [-1.538, 4.441, 2.831], [0.0, 7.105, 2.831], [0.003, 1.776, 4.723], [1.538, 4.442, 4.721], [-4.619, 4.438, 4.721], [4.615, 4.438, 4.721], [-3.074, 1.779, 4.722], [-1.538, 4.443, 4.728], [-0.003, 7.109, 4.721], [-6.155, 3.551, 5.357], [3.074, 3.547, 5.34], [-3.082, 3.557, 5.346], [-1.54, 6.222, 5.351], [-1.533, 0.884, 5.343], [0.004, 3.551, 5.348], [1.537, 6.224, 5.333], [1.528, 6.23, 7.216], [3.073, 3.536, 7.229], [-1.53, 0.884, 7.233], [-3.086, 3.564, 7.24], [0.003, 3.549, 7.244], [-1.535, 6.227, 7.249], [-6.153, 3.548, 7.26], [3.063, 5.323, 7.795], [-1.555, 2.666, 7.82], [0.007, 5.336, 7.833], [-3.073, 5.344, 7.869], [-4.617, 2.666, 7.878], [1.546, 2.652, 7.882], [-7.683, 2.664, 7.904], [3.05, 5.313, 9.643], [-1.561, 2.618, 9.702], [0.032, 5.295, 9.726], [-3.066, 5.371, 9.783], [-4.583, 2.673, 9.797], [1.495, 2.673, 9.806], [-0.035, 0.018, 9.844], [-0.042, 3.531, 10.31], [-1.594, 0.882, 10.346], [-3.086, 3.596, 10.414], [1.548, 6.206, 10.423], [3.067, 3.597, 10.435], [-1.487, 6.177, 10.451], [-6.129, 3.551, 10.535], [-1.453, 4.028, 12.104], [3.239, 5.678, 12.268], [-0.056, 7.048, 12.164], [-4.791, 4.848, 12.346], [0.856, 3.859, 13.954], [-2.539, 6.8, 13.927], [-3.324, 2.558, 14.132], [-0.402, 1.466, 14.751], [2.8, 4.971, 15.661], [-1.585, 4.753, 15.617], [-1.909, 2.014, 17.27], [-4.691, 2.98, 16.644], [-1.807, 7.643, 17.8], [-3.973, 5.675, 17.713], [0.347, 5.743, 17.682], [0.854, 2.854, 17.765], [2.878, 5.597, 19.229], [-1.897, 4.196, 19.212]]}}], "notes_on_the_results": {"notes": ["the search could add or remove atoms at the chemical potentials given, as if from a reservoir, and the interface energy includes what that gained; had the two crystals been their only source, with pure elements left over, the same cells would give 1.80 J/m², or less if those elements reacted in turn"]}, "run_times": ["structure search with the learned potential PET-MAD (155 atoms): 892 s on 16 vCPUs (AMD EPYC).", "r²SCAN relaxation in our DFT code (155 atoms): 379 s on 16 vCPUs (Intel Xeon).", "r²SCAN single point in our DFT code (155 atoms): 376 s on 16 vCPUs (Intel Xeon)."]}